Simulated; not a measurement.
{"formula": "V6MnRu5", "space_group": "Immm", "property": "orbital make-up of the electronic states", "method": {"name": "r²SCAN, with Löwdin's projections of the states", "program": "our DFT code", "known_error": "In our tests on 61 crystals, our DFT code and VASP agreed within 0.05 eV on a centre and 1 point on a share nine times in ten, but another choice of orbitals often changes a share by 10 to 60% of itself, and typically moves a centre by 0.1 eV, or by 0.3 for an early metal's d and 0.7 for a metal's p."}, "notes": ["Our DFT code projects the states on free atoms' orbitals, made orthogonal by Löwdin's method, and our own script averages over energy, so counts and shares are approximate.", "A shell's centre is the mean energy of the middle 80% of its filled states, over all its element's atoms, and its marks are the means around their 10% and 90% points. Its count includes its share of the bonds, so a formally empty shell has one too.", "Energies are from the Fermi level, and states are counted down to −12 eV, or −17 for V 3d. A shell may have gaps between its marks, so its centre is a mean and needn't be a level. Weight in a distant band can pull a mark far out, and the centre too.", "Densities of states are of both spins, and are converged to about 5%, except beside narrow peaks and in dips. Those at the Fermi level are averaged over about 0.1 eV, so beside a steep edge they take in its tail.", "The rest of the states lies in shells that aren't named, such as most elements' outer s, or in no orbital, as between the atoms. Most metals' empty p shells aren't projected on, so their neighbours' counts and shares take in part of that weight.", "The remaining notes are on the crystal's structure and ground state.", "r²SCAN can give a metal moments that are too large, or that the real one lacks, and can choose the wrong order."], "structure": {"cell": {"a": 4.211, "b": 5.983, "c": 12.688}, "sites": [["V", "4g", 0, 0.2439, 0], ["V", "8l", 0, 0.2539, 0.3375], ["Mn", "2b", 0, 0.5, 0.5], ["Ru", "2c", 0.5, 0.5, 0], ["Ru", "4i", 0, 0, 0.1694], ["Ru", "4j", 0.5, 0, 0.3317]], "relaxed_in": "r²SCAN", "starting_structure": "a calculated one from the Alexandria database"}, "values": {"filled_shells": {"V 3d": {"electrons_per_atom": 3.8, "centre_eV": -2.63, "lower_mark_eV": -4.8, "upper_mark_eV": -0.4}, "Mn 3d": {"electrons_per_atom": 5.8, "centre_eV": -2.68, "lower_mark_eV": -4.3, "upper_mark_eV": -1.2}, "Ru 4d": {"electrons_per_atom": 7.3, "centre_eV": -3.52, "lower_mark_eV": -5.1, "upper_mark_eV": -1.7}}, "states_at_the_fermi_level_per_eV_per_atom": 0.94, "mean_states_per_eV_per_atom_in_ranges_from_the_fermi_level": {"−1.5 to 0 eV": 0.6, "−0.3 to 0 eV": 0.87, "0 to 0.3 eV": 1.08, "0 to 1.5 eV": 1.65}, "shares_at_the_fermi_level_percent": {"V 3d": 61, "Ru 4d": 27, "Mn 3d": 6, "the rest": 6}, "states_at_the_fermi_level_per_eV_per_atom_of_its_element": {"V 3d": 1.15, "Mn 3d": 0.73, "Ru 4d": 0.6}}, "ground_state": {"method": "r²SCAN", "program": "our DFT code", "energy_above_hull_meV_per_atom": 59, "magnetic_order": "ferrimagnetic"}, "notes_on_the_results": {"notes": ["Within 1.5 eV of the Fermi level the density of states, per eV and atom and averaged over about 0.1 eV, is highest (2.32) at +1.00 eV. Within 1.5 eV of the Fermi level it is lowest (0.35) at −0.70 eV."]}, "run_times": {"this_property": ["Our DFT code, r²SCAN single point with density of states (12 atoms, 9×9×9 k-mesh, 17×17×17 k-mesh for the density of states, spin-polarised): 2.7 min on 16 vCPUs (AMD EPYC)."]}}